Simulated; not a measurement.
{"property": "formation energy and charge levels of a defect in a 2D semiconductor or insulator", "host": "monolayer MoSe₂ (2H)", "formula": "MoSe2", "defect": "W on a site of Mo beside an adatom of H", "symbol": "W_Mo–H_ad", "series": ["Atoms on a site of Mo, beside an adatom of H, in monolayer MoSe₂, with what is put in changing", "Monolayers with W on the site of a cation beside H as an adatom, with the host changing"], "method": "Plane-wave PAW DFT in our DFT code, on a free-standing monolayer that repeats only in its plane, with no symmetry and no vibrations. r²SCAN+rVV10 made 107 rough relaxations in a cell of 48 sites at one k-point, from different sites, remade bonds, random moves and net spins, and from the lowest neutral shapes among 120 relaxations in the learned potential PET-MAD and in another. r²SCAN+rVV10 relaxed the lowest few at each charge in the main cell of 108 sites at Γ, and HSE06, which has no dispersion here, relaxed the lowest few of those, and each charge's shape at the next. r²SCAN+rVV10 also tried HSE06's lowest. rev-vdW-DF2 relaxed only r²SCAN+rVV10's lowest, or failing that HSE06's. Each of these three functionals has its own lattice, which is held. Forces were brought under 0.025 eV/Å. The charges from −2 to +2 were tried. The screened hybrid is a single point on HSE06's structure. It is r²SCAN with a share of exact exchange that follows the sheet's calculated screening, from 6% at short range to 100% at long range. Spin–orbit coupling is only in the values that name it, which are single points with any moment along the normal. Each listed charge's lowest state in the main cell was tested by our DFT code's search for lower electronic states. A charged cell is corrected to a lone defect by our own form of the dielectric-slab correction (after Komsa and others, Phys. Rev. X 4, 031044), with r²SCAN+rVV10's static polarisabilities and the far atoms' potentials. The large cell has 243 sites.", "lab_check_and_known_error": "This kind missed its lab check for levels, sites and ionisation energies, and passed it for the type of doping. The levels were measured by tunnelling in Mo and W dichalcogenides on substrates, while these sheets are free, and are themselves uncertain by 0.1 to 0.35 eV. With spin–orbit shifts added, HSE06's one-electron levels missed 21 measured depths by 0.30 eV on average (14% of the gap, against a mark of 10%), mostly by being shallower, and ordered 87% of clearly different pairs rightly. Its charge transition levels missed 12 by 0.29 eV (15%), the screened hybrid's by 0.27 (14%), and both ordered only 55% rightly. HSE06 had the measured type of doping in 24 of 26 cases, and the site, shape or spin in 10 of 14, some of them measured on thicker crystals, and two hosts' ionisation energies missed by 3% on average. Before doubtful measurements were set aside those were 25 of 29, 10 of 15 and, for three hosts, 6%. No formation energy was checked against a measurement. In r²SCAN+rVV10, and mostly in Mo and W dichalcogenides, a cell about twice as large moved formation energies and levels by 0.02 eV on average (under 1% of the mean energy or gap), though a shallow carrier's can move by 0.2. In that functional VASP repeated 49 formation energies to 0.02 eV on average (0.7% of their mean size), and 99 levels to under 0.01 eV (0.3% of the gap). In 59 cases from across this kind, a search with three times the starts found an HSE06 state that was over 0.1 eV lower (4% of a typical gap) at 10 of 195 charges, by up to 0.85 eV, though at none in a Mo or W dichalcogenide.", "definitions": "A defect counts as named while its guests stay near their sites and no other atom leaves its own by most of a bond. Other defects of the same atoms, such as swaps, weren't searched in full. Charge transition levels are thermodynamic, between the lowest shapes and spins found at each charge, and include the weakly screened energy of charging a sheet in vacuum. Of the band gaps, only the screened hybrid's and G₀W₀'s have that energy too, so a level just beyond another method's edge (a negative depth) can be inside a free sheet's gap. The screened hybrid's depths can be a few tenths of an eV too large, as its gap is mostly wider than G₀W₀'s and lacks spin–orbit coupling. A substrate or a dielectric would narrow the gap, and make donors and acceptors shallower. A carrier spreads over the cell if its mean weight on the outer half of the atoms is over 60% of that on all. A charge that is only such a carrier isn't counted, and a method that doesn't hold a charge has no value for its levels. A defect that is positive at mid-gap acts as a donor, and one that is negative as an acceptor, while a neutral one may still be a deep trap. There two charges are given where a level lies within 0.1 eV, and a neutral defect's spread carrier counts as given up. The screening length is 2π times the in-plane polarisability. One-electron levels are Kohn–Sham eigenvalues above that method's valence band, aligned by the far atoms with no charge correction. They're among the ten bands on either side of the last filled one, less those that spread over the cell. Without spin or spin–orbit coupling each holds two electrons. HSE06's solid reservoirs have r²SCAN+rVV10's cells, which are scaled to its own minimum unless they hold layers, chains or molecules. In a limit that is rich in one of the host's elements, the monolayer sets the other's, and no further compound is considered. A method in which the monolayer is unstable against its elements has no such limits. Heights count from the bent sheet, and nearest atoms are in Å from the defect's middle, with z along the normal. Moments are Hirshfeld's. A small v is a vacancy.", "notes": ["In HSE06 and r²SCAN+rVV10 neutral W_Mo–H_ad is metastable, since the same atoms are lower as another defect, which is described at the end. No barrier between them was calculated, and no other neutral value is of that form.", "At the charge +2, r²SCAN+rVV10 didn't hold a further hole at the defect.", "At the charge -2, r²SCAN+rVV10 didn't hold a further electron at the defect."], "host_values": {"lattice_constants_Å": {"HSE06": [3.281], "r²SCAN+rVV10": [3.304], "rev-vdW-DF2": [3.304]}, "bonds_in_HSE06_Å": {"Mo–Se": [2.51]}, "band_gap_eV": {"HSE06": 1.98, "screened hybrid": 2.44, "r²SCAN+rVV10": 1.57, "rev-vdW-DF2": 1.49, "r²SCAN+rVV10 with spin–orbit coupling": 1.46, "G₀W₀ from r²SCAN, on HSE06's structure": 2.18}, "valence_band_from_the_vacuum_eV": {"HSE06": -5.72, "screened hybrid": -5.99, "r²SCAN+rVV10": -5.58, "rev-vdW-DF2": -5.53, "r²SCAN+rVV10 with spin–orbit coupling": -5.48}, "static_screening_length_in_r²SCAN+rVV10_Å": 49.5, "carriers_trapped_by_the_perfect_sheet": {"about": "In the same cells and methods, the sheet with no defect was searched for a pair of holes or of electrons that traps itself, from joined atoms and broken bonds, and in HSE06 for a single carrier, from a few distortions. A positive depth means that they are lower trapped than in the band, and a negative one that the state is metastable. No barrier to trapping was calculated, and none of this was checked against a measurement.", "states": [{"carriers": "an electron", "structure_in_HSE06": "No bond is made or broken. The largest moment is 0.53 μB, on Mo.", "transition": "(0/-1)", "below_the_conduction_band_eV": {"HSE06": -0.29, "screened hybrid": -0.07}}]}, "formation_energy_eV_per_formula_unit": {"HSE06": -2.31, "r²SCAN+rVV10": -2.05, "rev-vdW-DF2": -1.85}}, "formation_energy_when_neutral_eV": {"caution": "Some of these results are doubtful; see the notes after them.", "from bcc W, H₂ gas and bcc Mo": {"HSE06": 2.1, "r²SCAN+rVV10": 2.14, "rev-vdW-DF2": 2.12, "r²SCAN+rVV10 in the large cell": 2.14}, "on the two limits": "They are lower bounds, since a guest's own compounds with the host's elements may form first, which can raise them by several eV.", "Mo-rich, with W from bcc W and H from H₂ gas": {"HSE06": 2.1, "r²SCAN+rVV10": 2.14, "rev-vdW-DF2": 2.12}, "Se-rich, with W from bcc W and H from H₂ gas": {"HSE06": -0.21, "r²SCAN+rVV10": 0.09, "rev-vdW-DF2": 0.27}, "notes_on_the_results": {"caution": ["At the charge 0 the same atoms were 0.5 eV lower as another defect, in HSE06, which isn't counted."]}}, "energy_to_part_it_into_its_two_neutral_defects_eV": {"HSE06": 0.0, "r²SCAN+rVV10": 0.0, "rev-vdW-DF2": 0.0}, "charge_with_the_Fermi_level_at_mid_gap": {"HSE06": "+1 or 0", "screened hybrid": "0", "r²SCAN+rVV10": "+1 or 0", "rev-vdW-DF2": "+1 or 0"}, "charges_stable_within_the_gap": {"HSE06": [1, 0, -1], "screened hybrid": [1, 0, -1]}, "charge_transition_levels": [{"transition": "(+1/0)", "caution": "Some of these results are doubtful; see the notes after them.", "from_the_vacuum_eV": {"HSE06": -4.83, "screened hybrid": -4.87, "r²SCAN+rVV10": -4.88, "rev-vdW-DF2": -4.85, "r²SCAN+rVV10 with spin–orbit coupling": -4.87, "r²SCAN+rVV10 in the large cell": -4.88}, "above_the_valence_band_eV": {"HSE06": 0.89, "screened hybrid": 1.11, "r²SCAN+rVV10": 0.71, "rev-vdW-DF2": 0.69, "r²SCAN+rVV10 with spin–orbit coupling": 0.61, "r²SCAN+rVV10 in the large cell": 0.7}, "below_the_conduction_band_eV": {"HSE06": 1.09, "screened hybrid": 1.32, "r²SCAN+rVV10": 0.87, "rev-vdW-DF2": 0.81, "r²SCAN+rVV10 with spin–orbit coupling": 0.85, "r²SCAN+rVV10 in the large cell": 0.87}, "notes_on_the_results": {"caution": ["At the charge +1 the same atoms were 0.8 eV lower as another defect, in r²SCAN+rVV10's rough search, which isn't counted. At the charge 0 the same atoms were 0.5 eV lower as another defect, in HSE06, which isn't counted."]}}, {"transition": "(0/-1)", "caution": "Some of these results are doubtful; see the notes after them.", "from_the_vacuum_eV": {"HSE06": -3.96, "screened hybrid": -3.99, "r²SCAN+rVV10": -4.05, "rev-vdW-DF2": -4.23, "r²SCAN+rVV10 with spin–orbit coupling": -4.05, "r²SCAN+rVV10 in the large cell": -4.06}, "above_the_valence_band_eV": {"HSE06": 1.77, "screened hybrid": 2.0, "r²SCAN+rVV10": 1.53, "rev-vdW-DF2": 1.3, "r²SCAN+rVV10 with spin–orbit coupling": 1.43, "r²SCAN+rVV10 in the large cell": 1.52}, "below_the_conduction_band_eV": {"HSE06": 0.21, "screened hybrid": 0.44, "r²SCAN+rVV10": 0.04, "rev-vdW-DF2": 0.19, "r²SCAN+rVV10 with spin–orbit coupling": 0.03, "r²SCAN+rVV10 in the large cell": 0.05}, "notes_on_the_results": {"caution": ["At the charge 0 the same atoms were 0.5 eV lower as another defect, in HSE06, which isn't counted."]}}], "agreement_of_the_methods": "HSE06, r²SCAN+rVV10 and rev-vdW-DF2 agree on the sign of the formation energy from the elements, and span 0.04 eV, or 2% of the largest. HSE06, screened hybrid, r²SCAN+rVV10 and rev-vdW-DF2 agree on its charge at mid-gap, though a level lies close to there. From the vacuum, the 4 functionals' (+1/0) levels span 0.05 eV, or 3% of HSE06's gap. From the vacuum, the 4 functionals' (0/-1) levels span 0.27 eV, or 14% of HSE06's gap.", "states": [{"charge": 1, "method": "HSE06", "net_spin_μB": 0, "structure": "One W lies on a site of Mo, with 6 Se at 2.52 Å and 6 Mo at 3.28 (×3) and 3.30 (×3) Å. One H lies 0.15 Å beyond the sheet's outer plane of atoms, bridging two atoms, with 1 Se at 1.71 Å and 1 Mo at 1.79 Å. The W and the H are 3.82 Å apart.", "Bader_charges_e": ["W +1.20", "H -0.05"], "one_electron_levels_in_the_gap_eV": {"HSE06": ["1.84: empty, 76% on Mo, 20% on Se"], "r²SCAN+rVV10 with spin–orbit coupling": ["1.33 (×2): empty"]}, "charge_correction_eV": 0.73, "nearest_atoms": ["W 1.67 -0.18 0.04", "H -1.67 0.18 1.85", "Se -1.63 1.89 1.76", "Mo -1.64 -0.17 0.10", "Se -3.35 -1.18 1.70", "Se 0.08 -1.18 1.70", "Se 0.00 -1.12 -1.59", "Se 1.65 1.71 -1.62", "Se 3.29 -1.13 -1.64", "Se 3.32 -1.14 1.67", "Se 1.68 1.72 1.69", "Mo 4.94 -0.18 0.01", "Mo 3.30 2.66 0.02", "Mo 3.29 -3.03 0.01", "Mo 0.02 2.67 0.05", "Mo 0.02 -3.04 0.03", "Mo -3.29 2.67 0.05", "Se -4.94 1.72 1.69", "Mo -4.93 -0.18 0.04", "Se -1.63 1.71 -1.57"], "next_states_found": [{"higher_by_eV": {"HSE06": 0.01}, "net_spin_μB": 0, "structure": "One W lies on a site of Mo, with 6 Se at 2.52 Å and 6 Mo at 3.27 (×3), 3.29 (×2) and 3.32 Å. One H lies 0.15 Å beyond the sheet's outer plane of atoms, bridging two atoms, with 1 Se at 1.74 Å and 1 Mo at 1.78 Å. The W and the H are 3.52 Å apart."}]}, {"charge": 0, "method": "HSE06", "net_spin_μB": 1, "structure": "One W lies on a site of Mo, with 6 Se at 2.52 Å and 6 Mo at 3.29 Å. One H lies 1.15 Å beyond the sheet's outer plane of atoms, leaning from its nearest atom, with 1 Se at 1.52 Å. The W and the H are 3.78 Å apart.", "largest_moments_μB": ["Mo 0.77", "Se 0.09", "H 0.08"], "Bader_charges_e": ["W +1.20", "H -0.07"], "one_electron_levels_in_the_gap_eV": {"HSE06": ["0.30: up, filled, 56% on Mo, 35% on Se, 9% on H", "1.73: down, empty, 56% on Mo, 34% on Se, 9% on H"], "r²SCAN+rVV10 with spin–orbit coupling": ["0.36: filled", "1.23: empty"]}, "nearest_atoms": ["W 1.10 -0.63 0.03", "H -1.10 0.63 2.84", "Se -2.10 1.21 1.86", "Se 1.07 1.27 -1.61", "Se -0.57 -1.57 -1.61", "Se 2.72 -1.57 -1.64", "Se 2.75 -1.59 1.67", "Se 1.13 1.27 1.68", "Se -0.53 -1.61 1.68", "Mo -0.55 2.21 0.08", "Mo -2.19 -0.63 0.08", "Mo 4.37 -0.63 0.01", "Mo 2.73 -3.48 0.01", "Mo 2.74 2.22 0.02", "Mo -0.55 -3.49 0.02", "Se -0.56 4.13 1.69", "Se -3.86 -1.58 1.69"], "next_states_found": [{"higher_by_eV": {"HSE06": 0.03}, "net_spin_μB": 1, "structure": "One W lies on a site of Mo, with 6 Se at 2.52 (×5) and 2.57 Å and 6 Mo at 3.28 (×5) and 3.35 Å. One H lies 1.15 Å beyond the sheet's outer plane of atoms, leaning from its nearest atom, with 1 Se at 1.53 Å. The W and the H are 3.24 Å apart."}, {"higher_by_eV": {"HSE06": 0.26}, "net_spin_μB": 1, "structure": "One W lies on a site of Mo, with 6 Se at 2.51 (×5) and 2.54 Å and 6 Mo at 3.29 (×4) and 3.30 (×2) Å. One H lies 0.29 Å beyond the sheet's outer plane of atoms, with 1 Se at 1.51 Å and 1 Mo at 2.18 Å. Of the host's atoms, these have drawn apart: Mo–Se from 2.51 to 3.07 Å. The W and the H are 3.90 Å apart."}]}, {"charge": -1, "method": "HSE06", "net_spin_μB": 0, "structure": "One W lies on a site of Mo, with 6 Se at 2.52 Å and 6 Mo at 3.27 (×4) and 3.29 (×2) Å. One H lies 1.17 Å beyond the sheet's outer plane of atoms, leaning from its nearest atom, with 1 Se at 1.58 Å. The W and the H are 3.70 Å apart.", "Bader_charges_e": ["W +1.20", "H -0.16"], "one_electron_levels_in_the_gap_eV": {"HSE06": ["1.01: filled, 59% on Mo, 31% on Se, 10% on H"], "r²SCAN+rVV10 with spin–orbit coupling": ["0.93 (×2): filled"]}, "charge_correction_eV": 0.72, "nearest_atoms": ["W 1.04 -0.60 0.04", "H -1.04 0.60 2.86", "Se -2.13 1.23 1.91", "Se 1.01 1.30 -1.60", "Se -0.63 -1.52 -1.60", "Se 2.66 -1.54 -1.63", "Se -0.59 -1.56 1.70", "Se 1.06 1.30 1.70", "Se 2.69 -1.55 1.68", "Mo -2.23 -0.56 0.09", "Mo -0.63 2.22 0.09", "Mo 2.67 -3.44 0.01", "Mo 4.32 -0.59 0.01", "Mo 2.68 2.25 0.02", "Mo -0.60 -3.45 0.02", "Se -3.92 -1.53 1.68", "Se -0.63 4.16 1.68"], "next_states_found": [{"higher_by_eV": {"HSE06": 0.04}, "net_spin_μB": 0, "structure": "One W lies 0.05 Å along the normal from a site of Mo, with 6 Se at 2.52 (×4), 2.54 and 2.56 Å and 6 Mo at 3.22, 3.28 and 3.30 (×4) Å. One H lies 1.17 Å beyond the sheet's outer plane of atoms, leaning from its nearest atom, with 1 Se at 1.59 Å. The W and the H are 3.24 Å apart."}]}], "lowest_neutral_shapes_of_the_search": [{"method": "r²SCAN+rVV10, roughly, in the small cell", "above_the_lowest_eV": 0.0, "net_spin_μB": 1, "structure": "One W lies on a site of Mo, with 6 Se at 2.53 Å and 6 Mo at 3.30 Å. One H lies 1.16 Å beyond the sheet's outer plane of atoms, leaning from its nearest atom, with 1 Se at 1.54 Å. The W and the H are 3.81 Å apart."}, {"method": "r²SCAN+rVV10, roughly, in the small cell", "above_the_lowest_eV": 0.03, "net_spin_μB": 1, "structure": "One W lies on a site of Mo, with 6 Se at 2.53 (×5) and 2.57 Å and 6 Mo at 3.30 (×5) and 3.36 Å. One H lies 1.16 Å beyond the sheet's outer plane of atoms, leaning from its nearest atom, with 1 Se at 1.54 Å. The W and the H are 3.25 Å apart."}, {"method": "r²SCAN+rVV10, roughly, in the small cell", "above_the_lowest_eV": 0.28, "net_spin_μB": 1, "structure": "One W lies on a site of Mo, with 6 Se at 2.52 (×5) and 2.54 Å and 6 Mo at 3.31 (×5) and 3.32 Å. One H lies 0.19 Å beyond the sheet's outer plane of atoms, with 1 Se at 1.52 Å and 1 Mo at 2.08 Å. Of the host's atoms, these have drawn apart: Mo–Se from 2.53 to 3.07 Å. The W and the H are 3.87 Å apart."}, {"method": "r²SCAN+rVV10, roughly, in the small cell", "above_the_lowest_eV": 0.41, "net_spin_μB": 1, "structure": "One W lies on a site of Mo, with 6 Se at 2.52 (×3) and 2.53 (×3) Å and 6 Mo at 3.24, 3.29 (×2), 3.30 and 3.32 (×2) Å. One H lies 0.13 Å beyond the sheet's outer plane of atoms, bridging two atoms, with 1 Mo at 1.73 Å and 1 Se at 1.81 Å. The W and the H are 3.55 Å apart."}], "the_same_neutral_atoms_as_another_defect": {"lower_by_eV": {"HSE06": 0.49, "r²SCAN+rVV10": 0.5}, "method": "HSE06", "net_spin_μB": 1, "structure": "One W lies 0.08 Å sideways from a site of Mo, with 1 H at 1.85 Å, 6 Se at 2.51 (×2), 2.53 (×2) and 2.56 (×2) Å and 6 Mo at 3.24 (×2), 3.26, 3.29, 3.37 and 3.51 Å. One H lies in the sheet's middle plane, bridging two atoms, with 1 Mo at 1.83 Å and 1 W at 1.85 Å. The W and the H are 1.86 Å apart."}, "run_times": ["r²SCAN+rVV10 single point in our DFT code (48 atoms): 16 s on 4 vCPUs (AMD EPYC).", "r²SCAN+rVV10 rough relaxations of the search, up to eight in turn, in our DFT code, 18 runs (49 atoms): 162 to 6,100 s each on 4 vCPUs (AMD EPYC, Intel Xeon).", "relaxations with a learned potential, and not DFT (49 atoms): 7 s on one shared H100.", "relaxations with the learned potential PET-MAD, and not DFT (49 atoms): 129 s on 16 vCPUs (AMD EPYC).", "r²SCAN+rVV10 single point in our DFT code, 5 runs (108 to 109 atoms): 47 to 637 s each on 16 vCPUs (AMD EPYC, Intel Xeon).", "r²SCAN+rVV10 relaxation in our DFT code, 17 runs (109 atoms): 68 to 594 s each on 16 vCPUs (AMD EPYC, AMD EPYC 9755, Intel Xeon, Intel Xeon 6975P-C).", "HSE06 single point in our DFT code (108 atoms): 20 s on one H200.", "HSE06 relaxation in our DFT code, 9 runs (109 atoms): 15 to 46 s each on one H100.", "r²SCAN+rVV10 search for a lower electronic state in our DFT code, 7 runs (109 atoms): 643 to 1,036 s each on 16 vCPUs (AMD EPYC, Intel Xeon).", "HSE06 search for a lower electronic state in our DFT code, 7 runs (109 atoms): 60 to 115 s each on one H100.", "screened hybrid single point in our DFT code (108 atoms): 43 s on one H200.", "screened hybrid single point with a search for a lower electronic state in our DFT code, 3 runs (109 atoms): 65 to 131 s each on one H100.", "rev-vdW-DF2 single point in our DFT code (108 atoms): 37 s on 16 vCPUs (AMD EPYC).", "rev-vdW-DF2 relaxation with a search for a lower electronic state in our DFT code, 3 runs (109 atoms): 112 to 382 s each on 16 vCPUs (AMD EPYC, Intel Xeon).", "r²SCAN+rVV10 spin–orbit single point in our DFT code (108 atoms): 20 s on one H200.", "r²SCAN+rVV10 spin–orbit single point with a search for a lower electronic state in our DFT code, 3 runs (109 atoms): 25 to 54 s each on one H100.", "r²SCAN+rVV10 single point in our DFT code (243 atoms): 16 s on one H100.", "r²SCAN+rVV10 relaxation in our DFT code, 3 runs (244 atoms): 27 to 39 s each on one H100."]}